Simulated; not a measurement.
{"material": "MoSi₂ on AlGaSb₂(001)", "family": "semiconductors under one contact", "design": {"semiconductor": "AlGaSb2", "face": "(001)", "contact": "MoSi2"}, "name": "MoSi₂ on AlGaSb₂(001)", "semiconductor": "AlGaSb2", "semiconductor_face": "(001)", "contact": "MoSi2", "contact_structure": "MoSi₂ type", "contact_space_group": "I4/mmm", "spin": "none, so any magnetic order is left out", "terminating_element": null, "segregated_element": null, "method": "Periodic cells of alternating semiconductor and contact, each with two interfaces and its own orientation of the contact, which takes the strain. The learned potential PET-MAD chose each cell's endings and arrangement. Our DFT code then relaxed all but the semiconductor's middle in r²SCAN (PAW, 480 eV). A barrier joins r²SCAN's Fermi level to the bulk's HSE06 band edges through the electrostatic potential in that middle, with spin–orbit coupling in the valence edge. It and the interface energy are means of the cell's two interfaces. The interface energy is against the bulk semiconductor and the strained contact, whose strain energy is the learned potential's, at the chemical potentials given, which are in the middle of any range that is left free, and against the pure element for any added atoms. That with no reservoir has each cell at the potentials that favour it least, of those that the two crystals allow with the difference between the two mixed elements held as given. A relaxation has settled once its forces are under 0.12 eV/Å and the next step promises under 0.03 eV, or once they are under 0.35 eV/Å and two steps have gained under 0.03 eV.", "check_against_measurements": {"summary": "The calculated electron barriers were compared with 84 published values, for cleanly laid metals and a few silicides on 16 semiconductors, and their difference between two semiconductors under one contact was 0.42 eV off (root mean square), or 0.38 eV without two partly finished cases. Diamond, SiC, GaN and ZnO were then set aside, as their barriers had been 0.6 to 1.2 eV off in separate checks of changing the contact, and on the other eleven it was 0.30 eV off, against 0.58 eV for predicting none, with barriers that were 0.16 eV too low on average, and nearly 0.4 eV on ZnS, ZnTe and CdTe. The difference between two contacts on one III–V crystal was worse than predicting none, and so was that between two nitrides or other such compounds on Si or Ge. On Ge, counting a later comparison, six of the seven contacts that were calculated under 0.35 eV measure 0.49 to 0.60. The ordered alloys, InAs, GaSb, AlSb, AlP, BP, BAs, BeTe, CdSe, the polar faces of CdS, compound contacts on any of these but Si and Ge, hole barriers, interface energies and the effect of changing the face are unchecked.", "properties": {"electron barrier": {"bar": "missed, with an error in a change of 0.42 eV, against a bar of 0.40 and 1.50 for predicting no change, once two partly finished cases are counted", "least_change_taken_as_resolved": "0.45 eV"}}, "failed": {"a barrier's change between two contacts on one III–V crystal": "an error in a change of 0.22 eV, against a bar of 0.40 and 0.17 for predicting no change", "a barrier's change between two nitrides or other such compounds on Si or Ge": "an error in a change of 0.36 eV, against a bar of 0.40 and 0.26 for predicting no change"}}, "notes": ["every interface is clean and at 0 K; the search lets the outer 3 to 4 Å of each crystal mix, which for a reactive metal can take up most or all of the contact, as that may be only 11 Å thick", "the search is short and can miss the lowest arrangement, and the barriers have no image lowering or band bending", "the k-mesh is shifted to leave out the zone's centre, so states at a band's very edge aren't sampled; a negative barrier means that the Fermi level lies in the band, and its size is rough", "VASP supplied the band edges' small steps from the k-mesh to the true extrema, and the spin–orbit shift", "the two mixed elements' chemical potentials differ as the energies of formation of AlSb and GaSb do, or as nearly as the contact allows", "AlGaSb₂ is an ordered crystal, which stands for the alloy with equal parts", "a parent compound's calculated gap is 0.2 to 0.4 eV too narrow, so this crystal's is probably narrower than the real alloy's"], "caution": "Some of these results are doubtful; see the notes after them.", "electron_barrier_eV": 0.6, "hole_barrier_eV": 0.25, "hse06_band_gap_eV": 0.85, "interface_energy_J_per_m2": 1.92, "interface_energy_with_no_reservoir_J_per_m2": 2.14, "values_are": "means over the cells", "cells_without_a_result": 0, "barrier_standard_error_eV": 0.1, "barrier_standard_error_is": "from the 0.14 eV by which such a contact's cells usually scatter", "chemical_potentials_against_the_elements_eV": {"Al": -0.3, "Ga": -0.23, "Sb": -0.23, "Mo": -0.71, "Si": -0.35}, "cells": [{"contact_face": "(001)", "contact_strains_percent": [1.5, 1.5], "area_angstrom2": 95.0, "formula": "Al25Ga20Mo36Sb40Si70", "electron_barrier_eV": 0.54, "hole_barrier_eV": 0.31, "interface_energy_J_per_m2": 2.03, "rough_electron_barriers_at_the_semiconductors_upper_and_lower_faces_from_the_field_in_its_middle_eV": [0.45, 0.62], "k_mesh": [4, 4, 1], "largest_force_eV_per_angstrom": 0.083, "relaxation_settled": true, "thickest_mixed_layer_angstrom": 0.0, "contact_atoms": 106, "contact_atoms_over_3.6_angstrom_from_the_semiconductors": 73, "structure_from_the_learned_potential": {"lattice_angstrom": [[4.358, 8.716, 0.0], [-8.716, 4.358, 0.0], [3.634, -0.527, 41.469]], "species": ["Si", "Si", "Si", "Si", "Si", "Si", "Si", "Si", "Si", "Mo", "Mo", "Mo", "Mo", "Mo", "Mo", "Mo", "Mo", "Mo", "Si", "Si", "Si", "Si", "Si", "Si", "Si", "Si", "Al", "Al", "Al", "Al", "Al", "Sb", "Sb", "Sb", "Sb", "Sb", "Ga", "Ga", "Ga", "Ga", "Ga", "Sb", "Sb", "Sb", "Sb", "Sb", "Al", "Al", "Al", "Al", "Al", "Sb", "Sb", "Sb", "Sb", "Sb", "Ga", "Ga", "Ga", "Ga", "Ga", "Sb", "Sb", "Sb", "Sb", "Sb", "Al", "Al", "Al", "Al", "Al", "Sb", "Sb", "Sb", "Sb", "Sb", "Ga", "Ga", "Ga", "Ga", "Ga", "Sb", "Sb", "Sb", "Sb", "Sb", "Al", "Al", "Al", "Al", "Al", "Sb", "Sb", "Sb", "Sb", "Sb", "Ga", "Ga", "Ga", "Ga", "Ga", "Sb", "Sb", "Sb", "Sb", "Sb", "Al", "Al", "Al", "Al", "Al", "Si", "Si", "Si", "Si", "Si", "Si", "Si", "Si", "Mo", "Mo", "Mo", "Mo", "Mo", "Mo", "Mo", "Mo", "Mo", "Si", "Si", "Si", "Si", "Si", "Si", "Si", "Si", "Si", "Si", "Si", "Si", "Si", "Si", "Si", "Si", "Si", "Si", "Mo", "Mo", "Mo", "Mo", "Mo", "Mo", "Mo", "Mo", "Mo", "Si", "Si", "Si", "Si", "Si", "Si", "Si", "Si", "Si", "Si", "Si", "Si", "Si", "Si", "Si", "Si", "Si", "Si", "Mo", "Mo", "Mo", "Mo", "Mo", "Mo", "Mo", "Mo", "Mo", "Si", "Si", "Si", "Si", "Si", "Si", "Si", "Si", "Si"], "cartesian_positions_angstrom": [[-0.085, 6.299, -14.73], [-1.538, 10.706, -14.692], [-4.447, 12.142, -14.692], [-3.016, 7.768, -14.693], [-1.548, 3.415, -14.679], [-5.892, 9.222, -14.677], [1.377, 9.226, -14.674], [-4.452, 4.859, -14.67], [-7.36, 6.302, -14.581], [0.612, 4.172, -13.439], [-5.16, 7.049, -13.432], [-0.792, 8.48, -13.434], [-3.727, 9.95, -13.429], [-3.715, 2.699, -13.425], [-0.856, 1.226, -13.423], [2.096, 7.034, -13.404], [-2.277, 5.614, -13.392], [-6.62, 4.115, -13.286], [-0.082, 6.318, -12.243], [-1.484, 10.523, -12.231], [-4.491, 12.165, -12.216], [-1.474, 3.554, -12.169], [-3.003, 7.855, -12.174], [-4.456, 4.907, -12.164], [1.33, 9.075, -12.142], [-5.935, 9.09, -12.129], [-7.37, 6.378, -11.861], [2.231, 6.667, -10.71], [-2.357, 5.987, -10.679], [-6.541, 3.531, -10.595], [-2.223, 1.961, -10.473], [-4.658, 6.365, -9.394], [-4.256, 11.051, -9.247], [-0.061, 6.489, -9.271], [0.149, 2.113, -9.276], [-0.145, 11.02, -9.18], [-4.349, 4.439, -7.622], [-4.342, 8.637, -7.815], [0.007, 0.039, -7.636], [0.024, 4.298, -7.715], [-0.056, 8.749, -7.729], [-6.537, 4.358, -6.152], [2.179, 4.358, -6.152], [2.179, 8.716, -6.152], [-2.179, 4.358, -6.152], [-2.179, 8.716, -6.152], [-2.179, 10.896, -4.608], [-6.537, 6.537, -4.608], [2.179, 6.537, -4.608], [-2.179, 2.179, -4.608], [-2.179, 6.537, -4.608], [-4.358, 2.179, -3.064], [-4.358, 6.537, -3.064], [-4.358, 10.896, -3.064], [0.0, 2.179, -3.064], [0.0, 6.537, -3.064], [-4.358, 4.358, -1.532], [-4.358, 8.716, -1.532], [0.0, 0.0, -1.532], [0.0, 4.358, -1.532], [0.0, 8.716, -1.532], [-6.537, 4.358, 0.0], [2.179, 4.358, 0.0], [2.179, 8.716, 0.0], [-2.179, 4.358, 0.0], [-2.179, 8.716, 0.0], [-2.179, 10.896, 1.544], [-6.537, 6.537, 1.544], [2.179, 6.537, 1.544], [-2.179, 2.179, 1.544], [-2.179, 6.537, 1.544], [-4.358, 2.179, 3.088], [-4.358, 6.537, 3.088], [-4.358, 10.896, 3.088], [0.0, 2.179, 3.088], [0.0, 6.537, 3.088], [-4.358, 4.358, 4.62], [-4.358, 8.716, 4.62], [0.0, 0.0, 4.62], [0.0, 4.358, 4.62], [0.0, 8.716, 4.62], [-6.537, 4.358, 6.152], [2.179, 4.358, 6.152], [2.179, 8.716, 6.152], [-2.179, 4.358, 6.152], [-2.179, 8.716, 6.152], [-2.138, 10.886, 7.676], [-6.555, 6.541, 7.713], [2.18, 6.54, 7.682], [-2.174, 2.168, 7.706], [-2.236, 6.551, 7.678], [-0.036, 6.491, 9.169], [-4.323, 10.971, 9.179], [-4.38, 6.617, 9.268], [0.011, 10.788, 9.259], [-0.014, 2.15, 9.294], [-4.333, 4.332, 10.642], [-0.096, 4.368, 10.765], [-4.369, 8.888, 10.79], [0.02, 8.547, 10.834], [-8.665, 4.329, 10.864], [2.035, 4.724, 12.255], [-2.294, 4.293, 12.313], [-6.377, 4.463, 12.324], [-2.192, 8.698, 12.314], [2.282, 8.364, 12.409], [-3.189, 6.527, 13.625], [-6.093, 6.919, 13.626], [-1.367, 10.892, 13.651], [-1.956, 1.936, 13.687], [1.403, 5.092, 14.962], [-0.006, 2.207, 15.164], [2.767, 7.933, 15.191], [0.016, 9.427, 15.207], [-4.486, 8.061, 15.259], [-3.146, 10.91, 15.275], [-1.38, 6.449, 15.289], [-5.939, 4.966, 15.31], [-3.014, 3.639, 15.311], [-6.6, 7.193, 16.429], [-2.27, 1.45, 16.465], [-3.703, 5.78, 16.469], [-5.185, 2.872, 16.472], [0.642, 7.277, 16.484], [-8.111, 4.345, 16.496], [-5.167, 10.166, 16.514], [-2.27, 8.686, 16.522], [-0.821, 4.317, 16.527], [1.365, 5.057, 17.684], [-0.084, 2.159, 17.735], [-0.079, 9.408, 17.743], [-4.444, 7.974, 17.758], [2.806, 7.981, 17.76], [-3.004, 10.862, 17.764], [-1.542, 6.52, 17.769], [-5.894, 5.07, 17.774], [-2.986, 3.614, 17.781], [-5.174, 2.88, 19.052], [-2.267, 1.435, 19.06], [-8.083, 4.34, 19.048], [-2.265, 8.698, 19.047], [0.642, 7.238, 19.047], [-5.185, 10.148, 19.052], [-3.718, 5.79, 19.056], [-0.8, 4.337, 19.05], [-6.628, 7.253, 19.052], [-2.993, 10.875, 20.342], [-0.088, 9.424, 20.342], [2.815, 7.972, 20.342], [-4.448, 7.966, 20.339], [-1.541, 6.515, 20.344], [1.365, 5.061, 20.337], [-5.898, 5.063, 20.336], [-2.996, 3.611, 20.343], [-0.087, 2.158, 20.343], [-5.173, 2.886, 21.612], [-2.267, 1.433, 21.616], [-8.079, 4.34, 21.612], [-2.267, 8.696, 21.612], [0.638, 7.245, 21.611], [-5.173, 10.15, 21.609], [-3.719, 5.793, 21.618], [-0.813, 4.339, 21.612], [-6.626, 7.244, 21.613], [-2.993, 10.878, 22.927], [-0.089, 9.424, 22.932], [2.818, 7.974, 22.932], [-4.447, 7.97, 22.933], [-1.542, 6.519, 22.935], [1.363, 5.065, 22.924], [-5.899, 5.067, 22.936], [-2.993, 3.615, 22.935], [-0.087, 2.162, 22.934], [-5.174, 10.148, 24.2], [-2.268, 8.695, 24.201], [0.636, 7.244, 24.202], [-6.628, 7.243, 24.202], [-3.722, 5.786, 24.214], [-0.82, 4.337, 24.213], [-8.077, 4.34, 24.201], [-5.169, 2.888, 24.212], [-2.269, 1.439, 24.213], [-2.99, 10.876, 25.475], [-0.088, 9.423, 25.493], [2.822, 7.976, 25.485], [-4.443, 7.951, 25.491], [-1.558, 6.513, 25.498], [1.356, 5.066, 25.476], [-5.891, 5.073, 25.504], [-2.997, 3.63, 25.502], [-0.086, 2.162, 25.503]]}, "structure_relaxed_in_r2scan": {"lattice_angstrom": [[4.358, 8.716, 0.0], [-8.716, 4.358, 0.0], [3.669, -0.504, 41.471]], "species": ["Si", "Si", "Si", "Si", "Si", "Si", "Si", "Si", "Si", "Mo", "Mo", "Mo", "Mo", "Mo", "Mo", "Mo", "Mo", "Mo", "Si", "Si", "Si", "Si", "Si", "Si", "Si", "Si", "Al", "Al", "Al", "Al", "Al", "Sb", "Sb", "Sb", "Sb", "Sb", "Ga", "Ga", "Ga", "Ga", "Ga", "Sb", "Sb", "Sb", "Sb", "Sb", "Al", "Al", "Al", "Al", "Al", "Sb", "Sb", "Sb", "Sb", "Sb", "Ga", "Ga", "Ga", "Ga", "Ga", "Sb", "Sb", "Sb", "Sb", "Sb", "Al", "Al", "Al", "Al", "Al", "Sb", "Sb", "Sb", "Sb", "Sb", "Ga", "Ga", "Ga", "Ga", "Ga", "Sb", "Sb", "Sb", "Sb", "Sb", "Al", "Al", "Al", "Al", "Al", "Sb", "Sb", "Sb", "Sb", "Sb", "Ga", "Ga", "Ga", "Ga", "Ga", "Sb", "Sb", "Sb", "Sb", "Sb", "Al", "Al", "Al", "Al", "Al", "Si", "Si", "Si", "Si", "Si", "Si", "Si", "Si", "Mo", "Mo", "Mo", "Mo", "Mo", "Mo", "Mo", "Mo", "Mo", "Si", "Si", "Si", "Si", "Si", "Si", "Si", "Si", "Si", "Si", "Si", "Si", "Si", "Si", "Si", "Si", "Si", "Si", "Mo", "Mo", "Mo", "Mo", "Mo", "Mo", "Mo", "Mo", "Mo", "Si", "Si", "Si", "Si", "Si", "Si", "Si", "Si", "Si", "Si", "Si", "Si", "Si", "Si", "Si", "Si", "Si", "Si", "Mo", "Mo", "Mo", "Mo", "Mo", "Mo", "Mo", "Mo", "Mo", "Si", "Si", "Si", "Si", "Si", "Si", "Si", "Si", "Si"], "cartesian_positions_angstrom": [[-0.1, 6.259, -14.695], [-1.548, 10.687, -14.635], [-4.468, 12.139, -14.654], [-3.047, 7.747, -14.65], [-1.569, 3.406, -14.645], [-5.912, 9.191, -14.637], [1.353, 9.204, -14.642], [-4.467, 4.828, -14.633], [-7.391, 6.272, -14.573], [0.595, 4.135, -13.403], [-5.198, 7.034, -13.369], [-0.784, 8.428, -13.416], [-3.744, 9.92, -13.376], [-3.706, 2.679, -13.394], [-0.917, 1.22, -13.415], [2.096, 6.995, -13.37], [-2.302, 5.605, -13.367], [-6.664, 4.106, -13.278], [-0.096, 6.269, -12.196], [-1.456, 10.436, -12.204], [-4.528, 12.246, -12.189], [-1.476, 3.58, -12.112], [-2.972, 7.803, -12.164], [-4.481, 4.844, -12.141], [1.324, 8.984, -12.062], [-5.993, 9.138, -12.107], [-7.495, 6.325, -11.848], [2.25, 6.753, -10.671], [-2.426, 5.849, -10.667], [-6.584, 3.309, -10.593], [-2.218, 1.948, -10.473], [-4.684, 6.486, -9.363], [-4.27, 10.965, -9.183], [-0.096, 6.475, -9.31], [0.162, 2.079, -9.275], [-0.105, 11.058, -9.128], [-4.36, 4.501, -7.621], [-4.333, 8.624, -7.751], [0.015, 0.018, -7.632], [0.026, 4.284, -7.735], [-0.057, 8.756, -7.738], [-6.537, 4.358, -6.152], [2.179, 4.358, -6.152], [2.179, 8.716, -6.152], [-2.179, 4.358, -6.152], [-2.179, 8.716, -6.152], [-2.179, 10.896, -4.608], [-6.537, 6.537, -4.608], [2.179, 6.537, -4.608], [-2.179, 2.179, -4.608], [-2.179, 6.537, -4.608], [-4.358, 2.179, -3.064], [-4.358, 6.537, -3.064], [-4.358, 10.896, -3.064], [0.0, 2.179, -3.064], [0.0, 6.537, -3.064], [-4.358, 4.358, -1.532], [-4.358, 8.716, -1.532], [0.0, 0.0, -1.532], [0.0, 4.358, -1.532], [0.0, 8.716, -1.532], [-6.537, 4.358, 0.0], [2.179, 4.358, 0.0], [2.179, 8.716, 0.0], [-2.179, 4.358, 0.0], [-2.179, 8.716, 0.0], [-2.179, 10.896, 1.544], [-6.537, 6.537, 1.544], [2.179, 6.537, 1.544], [-2.179, 2.179, 1.544], [-2.179, 6.537, 1.544], [-4.358, 2.179, 3.088], [-4.358, 6.537, 3.088], [-4.358, 10.896, 3.088], [0.0, 2.179, 3.088], [0.0, 6.537, 3.088], [-4.358, 4.358, 4.62], [-4.358, 8.716, 4.62], [0.0, 0.0, 4.62], [0.0, 4.358, 4.62], [0.0, 8.716, 4.62], [-6.537, 4.358, 6.152], [2.179, 4.358, 6.152], [2.179, 8.716, 6.152], [-2.179, 4.358, 6.152], [-2.179, 8.716, 6.152], [-2.138, 10.882, 7.681], [-6.568, 6.537, 7.718], [2.184, 6.54, 7.673], [-2.171, 2.175, 7.722], [-2.23, 6.553, 7.676], [-0.029, 6.503, 9.155], [-4.329, 10.956, 9.178], [-4.385, 6.602, 9.261], [0.008, 10.826, 9.276], [-0.013, 2.167, 9.324], [-4.352, 4.361, 10.694], [-0.047, 4.405, 10.78], [-4.388, 8.854, 10.759], [0.029, 8.573, 10.785], [-8.709, 4.317, 10.852], [2.08, 4.805, 12.302], [-2.268, 4.325, 12.326], [-6.437, 4.46, 12.355], [-2.193, 8.696, 12.248], [2.237, 8.304, 12.403], [-3.094, 6.579, 13.697], [-6.636, 6.892, 13.703], [-1.409, 10.87, 13.673], [-1.989, 1.914, 13.68], [1.406, 5.109, 15.013], [-0.03, 2.23, 15.196], [2.759, 7.914, 15.176], [0.076, 9.422, 15.197], [-4.568, 8.034, 15.212], [-3.113, 10.897, 15.316], [-1.343, 6.454, 15.311], [-5.89, 4.984, 15.306], [-2.99, 3.651, 15.314], [-6.614, 7.201, 16.424], [-2.222, 1.452, 16.418], [-3.724, 5.804, 16.438], [-5.145, 2.846, 16.448], [0.678, 7.293, 16.49], [-8.11, 4.341, 16.457], [-5.169, 10.156, 16.502], [-2.25, 8.684, 16.488], [-0.792, 4.328, 16.509], [1.375, 5.06, 17.716], [-0.073, 2.159, 17.738], [-0.064, 9.406, 17.73], [-4.428, 7.985, 17.728], [2.824, 7.98, 17.754], [-2.988, 10.858, 17.746], [-1.538, 6.524, 17.748], [-5.887, 5.072, 17.755], [-2.968, 3.618, 17.762], [-5.164, 2.882, 19.05], [-2.255, 1.436, 19.06], [-8.066, 4.333, 19.046], [-2.253, 8.697, 19.042], [0.657, 7.24, 19.058], [-5.169, 10.146, 19.056], [-3.708, 5.792, 19.05], [-0.792, 4.343, 19.053], [-6.612, 7.247, 19.056], [-2.982, 10.876, 20.331], [-0.075, 9.428, 20.33], [2.832, 7.974, 20.341], [-4.433, 7.965, 20.332], [-1.526, 6.517, 20.335], [1.376, 5.064, 20.334], [-5.889, 5.062, 20.33], [-2.981, 3.612, 20.335], [-0.076, 2.158, 20.335], [-5.158, 2.884, 21.61], [-2.254, 1.433, 21.617], [-8.065, 4.338, 21.612], [-2.254, 8.694, 21.61], [0.648, 7.245, 21.614], [-5.159, 10.149, 21.608], [-3.706, 5.791, 21.614], [-0.807, 4.338, 21.615], [-6.614, 7.243, 21.611], [-2.977, 10.874, 22.951], [-0.078, 9.422, 22.957], [2.828, 7.973, 22.957], [-4.432, 7.964, 22.952], [-1.53, 6.519, 22.959], [1.372, 5.064, 22.954], [-5.887, 5.064, 22.955], [-2.982, 3.613, 22.962], [-0.078, 2.161, 22.958], [-5.158, 10.147, 24.216], [-2.254, 8.692, 24.226], [0.646, 7.248, 24.228], [-6.616, 7.243, 24.219], [-3.706, 5.789, 24.233], [-0.809, 4.34, 24.237], [-8.064, 4.343, 24.218], [-5.158, 2.883, 24.232], [-2.26, 1.436, 24.237], [-2.98, 10.874, 25.494], [-0.072, 9.42, 25.529], [2.835, 7.974, 25.504], [-4.431, 7.948, 25.508], [-1.546, 6.514, 25.536], [1.372, 5.072, 25.499], [-5.886, 5.075, 25.515], [-2.986, 3.626, 25.53], [-0.072, 2.154, 25.524]]}}, {"contact_face": "(001)", "contact_strains_percent": [-3.8, -3.8], "area_angstrom2": 38.0, "formula": "Al10Ga8Mo16Sb17Si29", "electron_barrier_eV": 0.67, "hole_barrier_eV": 0.18, "interface_energy_J_per_m2": 1.82, "k_mesh": [4, 4, 1], "largest_force_eV_per_angstrom": 0.101, "relaxation_settled": true, "thickest_mixed_layer_angstrom": 0.0, "contact_atoms": 45, "contact_atoms_over_3.6_angstrom_from_the_semiconductors": 29, "structure_from_the_learned_potential": {"lattice_angstrom": [[4.358, 4.358, 0.0], [-4.358, 4.358, 0.0], [2.12, 0.133, 41.562]], "species": ["Si", "Si", "Si", "Si", "Mo", "Mo", "Mo", "Mo", "Si", "Si", "Al", "Sb", "Al", "Sb", "Sb", "Ga", "Ga", "Sb", "Sb", "Al", "Al", "Sb", "Sb", "Ga", "Ga", "Sb", "Sb", "Al", "Al", "Sb", "Sb", "Ga", "Ga", "Sb", "Sb", "Al", "Al", "Sb", "Sb", "Ga", "Ga", "Sb", "Sb", "Al", "Al", "Si", "Si", "Si", "Mo", "Mo", "Mo", "Mo", "Si", "Si", "Si", "Si", "Si", "Si", "Si", "Si", "Mo", "Mo", "Mo", "Mo", "Si", "Si", "Si", "Si", "Si", "Si", "Si", "Si", "Mo", "Mo", "Mo", "Mo", "Si", "Si", "Si", "Si"], "cartesian_positions_angstrom": [[0.07, 2.103, -14.654], [2.233, 4.276, -14.615], [-2.127, 4.304, -14.612], [0.042, 6.463, -14.596], [-2.104, 2.105, -13.42], [0.051, 4.26, -13.383], [-4.308, 4.305, -13.376], [-2.14, 6.478, -13.316], [0.005, 2.094, -12.035], [2.226, 4.369, -11.93], [0.146, 6.43, -11.833], [-2.122, 4.242, -11.482], [2.165, 2.54, -10.308], [-0.246, 2.176, -9.272], [0.159, 6.538, -9.141], [0.013, 0.038, -7.704], [-0.013, 4.34, -7.704], [2.179, 4.358, -6.152], [-2.179, 4.358, -6.152], [2.179, 2.179, -4.608], [2.179, 6.537, -4.608], [0.0, 6.537, -3.064], [0.0, 2.179, -3.064], [0.0, 0.0, -1.532], [0.0, 4.358, -1.532], [2.179, 4.358, 0.0], [-2.179, 4.358, 0.0], [2.179, 2.179, 1.544], [2.179, 6.537, 1.544], [0.0, 6.537, 3.088], [0.0, 2.179, 3.088], [0.0, 0.0, 4.62], [0.0, 4.358, 4.62], [2.179, 4.358, 6.152], [-2.179, 4.358, 6.152], [2.176, 2.184, 7.676], [2.174, 6.532, 7.704], [0.017, 2.176, 9.228], [-0.025, 6.533, 9.232], [-4.33, 4.355, 10.782], [-0.039, 4.351, 10.783], [2.174, 4.51, 12.185], [-2.185, 4.139, 12.346], [-2.153, 6.544, 13.454], [2.177, 4.573, 14.841], [-0.003, 6.601, 14.955], [0.008, 2.246, 14.956], [-2.182, 4.326, 15.04], [2.177, 2.229, 16.356], [0.02, 0.059, 16.408], [-0.026, 4.417, 16.41], [-2.182, 2.261, 16.463], [2.177, 4.406, 17.629], [-0.013, 6.599, 17.655], [0.01, 2.24, 17.656], [-2.182, 4.436, 17.684], [2.176, 2.248, 19.006], [0.003, 4.419, 19.002], [-0.01, 0.061, 19.002], [-2.183, 2.234, 19.01], [-0.001, 2.241, 20.336], [-2.183, 4.422, 20.328], [2.175, 4.418, 20.33], [-0.007, 6.599, 20.336], [2.176, 2.24, 21.63], [-0.004, 4.419, 21.629], [-0.003, 0.062, 21.629], [-2.182, 2.241, 21.63], [-0.004, 2.24, 22.971], [-2.183, 4.42, 22.972], [2.174, 4.419, 22.97], [-0.005, 6.598, 22.97], [-2.186, 2.24, 24.269], [-0.005, 0.059, 24.258], [-0.006, 4.423, 24.262], [2.177, 2.24, 24.269], [-0.011, 2.241, 25.591], [-2.184, 4.411, 25.599], [2.174, 4.424, 25.598], [0.004, 6.599, 25.597]]}, "structure_relaxed_in_r2scan": {"lattice_angstrom": [[4.358, 4.358, 0.0], [-4.358, 4.358, 0.0], [2.129, 0.147, 41.553]], "species": ["Si", "Si", "Si", "Si", "Mo", "Mo", "Mo", "Mo", "Si", "Si", "Al", "Sb", "Al", "Sb", "Sb", "Ga", "Ga", "Sb", "Sb", "Al", "Al", "Sb", "Sb", "Ga", "Ga", "Sb", "Sb", "Al", "Al", "Sb", "Sb", "Ga", "Ga", "Sb", "Sb", "Al", "Al", "Sb", "Sb", "Ga", "Ga", "Sb", "Sb", "Al", "Al", "Si", "Si", "Si", "Mo", "Mo", "Mo", "Mo", "Si", "Si", "Si", "Si", "Si", "Si", "Si", "Si", "Mo", "Mo", "Mo", "Mo", "Si", "Si", "Si", "Si", "Si", "Si", "Si", "Si", "Mo", "Mo", "Mo", "Mo", "Si", "Si", "Si", "Si"], "cartesian_positions_angstrom": [[0.075, 2.079, -14.629], [2.219, 4.264, -14.615], [-2.145, 4.31, -14.607], [0.03, 6.447, -14.568], [-2.1, 2.104, -13.417], [0.028, 4.242, -13.367], [-4.315, 4.281, -13.327], [-2.152, 6.479, -13.21], [0.008, 2.068, -11.994], [2.197, 4.413, -11.924], [0.148, 6.399, -11.796], [-2.144, 4.258, -11.39], [2.176, 2.664, -10.265], [-0.239, 2.16, -9.253], [0.178, 6.524, -9.123], [0.018, 0.02, -7.686], [-0.018, 4.317, -7.686], [2.179, 4.358, -6.152], [-2.179, 4.358, -6.152], [2.179, 2.179, -4.608], [2.179, 6.537, -4.608], [0.0, 6.537, -3.064], [0.0, 2.179, -3.064], [0.0, 0.0, -1.532], [0.0, 4.358, -1.532], [2.179, 4.358, 0.0], [-2.179, 4.358, 0.0], [2.179, 2.179, 1.544], [2.179, 6.537, 1.544], [0.0, 6.537, 3.088], [0.0, 2.179, 3.088], [0.0, 0.0, 4.62], [0.0, 4.358, 4.62], [2.179, 4.358, 6.152], [-2.179, 4.358, 6.152], [2.18, 2.188, 7.681], [2.175, 6.529, 7.711], [0.021, 2.2, 9.232], [-0.025, 6.559, 9.241], [-4.313, 4.39, 10.78], [-0.053, 4.379, 10.777], [2.173, 4.489, 12.173], [-2.184, 4.013, 12.356], [-2.12, 6.494, 13.383], [2.162, 4.538, 14.815], [-0.006, 6.586, 14.927], [0.016, 2.234, 14.942], [-2.187, 4.388, 15.04], [2.179, 2.233, 16.259], [0.01, 0.06, 16.335], [-0.024, 4.415, 16.343], [-2.184, 2.264, 16.428], [2.173, 4.407, 17.58], [-0.024, 6.601, 17.608], [0.018, 2.241, 17.608], [-2.186, 4.446, 17.639], [2.175, 2.252, 18.976], [0.001, 4.423, 18.97], [-0.012, 0.064, 18.97], [-2.184, 2.237, 18.972], [0.0, 2.244, 20.293], [-2.184, 4.427, 20.279], [2.174, 4.419, 20.28], [-0.01, 6.602, 20.297], [2.173, 2.244, 21.606], [-0.005, 4.421, 21.604], [-0.004, 0.066, 21.606], [-2.182, 2.243, 21.602], [-0.005, 2.245, 22.966], [-2.183, 4.421, 22.963], [2.172, 4.424, 22.964], [-0.004, 6.601, 22.959], [-2.189, 2.245, 24.273], [-0.004, 0.06, 24.264], [-0.006, 4.428, 24.274], [2.18, 2.242, 24.273], [-0.011, 2.249, 25.593], [-2.184, 4.411, 25.597], [2.171, 4.428, 25.598], [0.004, 6.604, 25.585]]}}], "notes_on_the_results": {"notes": ["the search could add or remove atoms at the chemical potentials given, as if from a reservoir, and the interface energy includes what that gained; had the two crystals been their only source, with pure elements left over or the alloy's proportions shifted, the same cells would give 2.14 J/m², or less if those elements reacted in turn", "along (001) this ordered alloy is a stack of pure planes, and the search tried only three of each face's four endings, so which parent compound's layer meets the contact, and a surplus of up to a plane, may come from that limit or from only a slight preference"]}, "run_times": ["structure search with the learned potential PET-MAD, 4 runs (70 to 191 atoms): 487 to 1,059 s each on 16 vCPUs (AMD EPYC).", "r²SCAN relaxation in our DFT code, 2 runs (80 to 191 atoms): 111 to 948 s each on 16 vCPUs (Intel Xeon).", "r²SCAN single point in our DFT code (191 atoms): 696 s on 60 vCPUs (Intel Xeon).", "r²SCAN single point in our DFT code (80 atoms): 79 s on 16 vCPUs (Intel Xeon)."]}